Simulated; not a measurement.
{"material": "amorphous SiO₂/largely crystalline HfO₂ with an oxide layer of 75% Zr and 25% Ca", "family": "dipole layers between amorphous silica and largely crystalline hafnia", "design": {"dopant": "Zr", "codopant": "Ca", "share": 25}, "added_cations_1e14_per_cm2": {"Ca": 1.81, "Zr": 5.44}, "method": "Learned potentials made this structure. NEP89 quenched the two films, and PET-MAD relaxed them, and then, with every mass set to 25 u, melted the middle of the stack at 5000 K, held it at 3200 K for 4.5 ps, cooled it to 1400 K in 9 ps and then to 100 K, and relaxed it. r²SCAN at 500 eV (PAW, Γ point, dipole correction) then relaxed it for up to 12 steps, towards 0.12 eV/Å. Atoms tagged 0 stayed where the potentials put them, and those tagged 2 moved as one body. The undoped stacks' and crystalline oxides' values were calculated beforehand in the DFT code, with the same PAW files. A threshold shift is the vacuum step of a blank, which is the same stack with a layer of HfO₂, less this stack's.", "check_against_measurements": "This method missed its check: for six elements, differences between mean shifts were 0.32 V off, where 0.25 was allowed and predicting no change gives 0.44. That supports a large change's direction, and not its size. The other quantities are unchecked. No measured shift was compared for Ca. No measured shift was compared for Zr.", "limits": "There is no silicon channel, gate metal or fixed charge, and the layer was put at the interface by hand. The potentials have no explicit long-range electrostatics. PET-MAD's energies favour large dipoles more than r²SCAN's do, so it probably exaggerates differences between layers. The slab's free faces can set its gap. The melt's height is fixed by an assumed volume for each oxide, which the added thickness mostly repeats.", "note": "This is one small glass. Its step scatters from glass to glass by 0.6 to 1.2 V, depending on the layer, so only the mean of many is a prediction. A state's shares are as the DFT code divides it among the atoms, and another division would give other shares.", "zero_of_the_shifts": "The blank only adds HfO₂ to HfO₂, which should shift nothing, yet its vacuum step lies 0.26 ± 0.05 V from that of the stack with no layer, for an unknown cause. So the zero of these shifts is unsure by about that much, and those from the blank were mostly more negative than the measured ones.", "threshold_shift_of_all_cells_V": {"mean": -0.308, "standard_error": 0.065, "cells": 126, "mean_from_the_stack_with_no_layer": -0.053}, "r2SCAN": {"vacuum_step_hafnia_less_silica_eV": -1.025, "slab_gap_eV": 4.127, "highest_filled_state_shares": {"O": 0.94, "Si": 0.04, "Hf": 0.0, "Zr": 0.01, "Ca": 0.01}, "lowest_empty_state_shares": {"O": 0.39, "Si": 0.0, "Hf": 0.58, "Zr": 0.03, "Ca": 0.0}, "threshold_shift_V": -0.364, "largest_force_left_eV_per_angstrom": 0.089, "dopants": {"Ca": {"effective_coordination_number": 4.11, "oxygen_bond_angstrom": 2.325, "share_of_its_oxygens_on_Si": 0.62, "share_of_its_oxygens_on_Hf": 0.38}, "Zr": {"effective_coordination_number": 5.17, "oxygen_bond_angstrom": 2.077, "share_of_its_oxygens_on_Si": 0.4, "share_of_its_oxygens_on_Hf": 0.57}}, "Si_O_Si_bridges": 40, "oxygens_on_one_Si": 16, "O_O_bonds": 0}, "structure_from_the_learned_potentials": {"cell_angstrom": [10.5, 10.5, 29.0], "elements": "O O O Si O O Si Si O O O O O O Si O O Si Si O O O Si O O Si Si Si Si O O O Si Si O O O O O O O O O Si O Si O O O O O O Si Si Si O Si O Si O Si O O Si O Si Si O O O O O O O Hf O O O Hf O O O Hf O O O O Hf Hf Hf O Hf Hf Hf O Hf Hf O Hf O Hf Hf O O O Hf Hf O O O O O Hf O O O Hf O O O Hf Hf O Hf O Hf Hf O O O O O O O O O Hf O O O O O O O Zr O O O Zr O Zr Ca O O O O Zr O Zr O O O Ca O Zr O", "tags": "0010101110110011100001100000111101010111100011001100110001111111000011002121222112111212221121211121112122122111121222122221211111122211222212121111111111111111111111", "positions_angstrom": [[1.993, 1.491, 8.903], [4.124, 2.274, 7.506], [0.488, 9.591, 12.524], [9.264, 4.665, 5.982], [8.958, 8.85, 9.703], [5.684, 2.677, 5.475], [5.224, 8.988, 9.267], [3.738, 4.442, 11.07], [8.191, 0.867, 10.303], [8.797, 4.752, 7.537], [2.366, 10.0, 15.312], [0.679, 5.837, 9.873], [2.145, 7.383, 7.966], [10.11, 0.345, 8.659], [5.951, 6.1, 9.577], [7.703, 0.978, 17.535], [3.467, 3.383, 9.855], [0.971, 0.713, 7.896], [4.201, 2.12, 5.901], [4.209, 0.537, 5.538], [8.827, 8.846, 5.992], [3.149, 9.232, 12.802], [8.702, 10.35, 9.199], [0.707, 1.694, 6.613], [6.186, 9.282, 5.971], [2.077, 8.446, 6.734], [9.853, 7.606, 6.302], [4.667, 9.713, 6.359], [3.93, 3.145, 13.81], [5.712, 8.251, 12.847], [7.738, 2.395, 12.25], [6.546, 4.817, 8.785], [0.854, 7.152, 8.931], [8.813, 2.222, 11.03], [7.365, 2.613, 7.606], [4.701, 5.611, 10.498], [4.688, 10.034, 7.948], [4.206, 9.147, 10.529], [9.023, 7.917, 11.821], [0.834, 8.39, 10.037], [2.666, 2.152, 13.621], [10.065, 7.369, 7.928], [2.804, 2.816, 5.328], [7.881, 3.848, 8.523], [6.605, 9.126, 10.217], [6.674, 8.219, 14.203], [1.689, 9.894, 7.338], [1.978, 3.761, 7.604], [10.156, 5.046, 12.372], [7.237, 6.64, 10.441], [3.549, 8.567, 6.058], [7.71, 10.076, 7.995], [4.617, 9.31, 12.157], [0.873, 5.646, 11.51], [2.926, 2.761, 8.473], [8.186, 3.61, 5.309], [1.425, 3.113, 6.219], [5.383, 7.419, 8.737], [3.164, 10.188, 16.676], [7.791, 7.036, 14.148], [7.86, 8.114, 10.627], [10.328, 2.047, 11.424], [7.944, 1.468, 15.013], [0.116, 8.395, 11.519], [9.304, 6.249, 5.565], [7.235, 2.443, 5.983], [7.643, 9.903, 6.384], [7.726, 0.898, 5.693], [8.569, 3.405, 9.887], [2.305, 4.932, 11.641], [0.268, 4.088, 5.649], [0.856, 7.983, 5.75], [8.224, 4.826, 23.639], [8.893, 8.292, 19.868], [1.68, 3.074, 23.263], [9.354, 6.347, 17.978], [8.222, 1.327, 23.634], [0.208, 10.075, 21.877], [9.595, 8.324, 22.164], [1.408, 6.664, 17.658], [6.802, 3.364, 17.685], [0.206, 3.076, 21.875], [5.759, 8.345, 17.487], [6.801, 1.54, 19.866], [10.26, 8.94, 16.026], [2.931, 10.081, 21.679], [1.582, 1.25, 19.984], [1.68, 10.074, 23.265], [1.681, 6.573, 23.258], [6.931, 6.574, 23.266], [4.108, 1.215, 19.841], [0.24, 1.395, 18.459], [4.346, 8.326, 22.161], [5.368, 4.833, 18.443], [2.975, 8.326, 23.631], [7.981, 10.232, 19.343], [8.098, 6.399, 19.591], [6.831, 4.742, 19.885], [6.927, 3.074, 23.263], [4.456, 0.67, 16.65], [8.018, 3.106, 19.621], [8.42, 2.824, 16.342], [0.532, 1.325, 23.691], [0.587, 6.725, 14.768], [2.975, 4.824, 23.629], [9.594, 1.324, 22.163], [2.798, 9.963, 19.579], [5.783, 8.328, 23.691], [5.456, 3.073, 21.873], [8.777, 4.381, 15.225], [9.324, 1.394, 20.005], [4.284, 3.115, 18.149], [8.692, 10.236, 16.073], [2.933, 6.576, 21.675], [5.995, 9.896, 18.79], [5.459, 6.576, 21.876], [4.342, 1.324, 22.163], [0.534, 4.827, 23.689], [7.43, 9.693, 14.373], [8.182, 10.075, 21.68], [6.93, 10.075, 23.263], [9.592, 4.825, 22.164], [8.225, 8.324, 23.637], [2.812, 2.977, 19.581], [0.534, 8.322, 23.689], [2.755, 6.695, 19.372], [0.335, 4.818, 18.137], [10.108, 1.468, 16.35], [1.683, 4.934, 19.623], [1.513, 2.958, 18.051], [1.421, 8.429, 19.408], [8.181, 6.575, 21.681], [0.209, 6.574, 21.869], [5.782, 4.824, 23.688], [7.806, 8.89, 17.355], [9.46, 3.194, 18.12], [4.346, 4.824, 22.159], [5.78, 1.324, 23.689], [2.928, 3.07, 21.676], [2.973, 1.326, 23.639], [4.144, 4.898, 20.031], [8.178, 3.078, 21.679], [3.978, 8.265, 20.056], [5.461, 10.076, 21.87], [1.749, 8.504, 14.082], [3.398, 4.223, 14.959], [3.885, 6.05, 17.644], [3.099, 7.275, 14.773], [9.425, 5.874, 14.091], [5.31, 0.252, 12.386], [6.642, 1.291, 13.445], [1.658, 1.021, 11.907], [9.818, 10.106, 18.304], [9.397, 4.831, 20.043], [6.423, 6.7, 18.398], [4.41, 3.757, 12.355], [5.587, 1.447, 18.189], [0.911, 4.523, 16.231], [10.354, 8.159, 17.89], [5.318, 2.459, 14.326], [1.017, 7.161, 12.184], [3.69, 8.927, 17.583], [1.69, 2.437, 15.666], [2.043, 0.288, 17.737], [2.469, 5.822, 15.878], [5.775, 8.069, 15.556]]}, "structure_after_r2SCAN": {"cell_angstrom": [10.5, 10.5, 29.0], "elements": "O O O Si O O Si Si O O O O O O Si O O Si Si O O O Si O O Si Si Si Si O O O Si Si O O O O O O O O O Si O Si O O O O O O Si Si Si O Si O Si O Si O O Si O Si Si O O O O O O O Hf O O O Hf O O O Hf O O O O Hf Hf Hf O Hf Hf Hf O Hf Hf O Hf O Hf Hf O O O Hf Hf O O O O O Hf O O O Hf O O O Hf Hf O Hf O Hf Hf O O O O O O O O O Hf O O O O O O O Zr O O O Zr O Zr Ca O O O O Zr O Zr O O O Ca O Zr O", "tags": "0010101110110011100001100000111101010111100011001100110001111111000011002121222112111212221121211121112122122111121222122221211111122211222212121111111111111111111111", "positions_angstrom": [[1.993, 1.491, 8.903], [4.124, 2.274, 7.506], [0.058, 9.666, 12.311], [9.264, 4.665, 5.982], [8.933, 9.033, 10.011], [5.684, 2.677, 5.475], [5.131, 8.944, 9.19], [3.67, 4.544, 11.008], [8.077, 1.002, 10.204], [8.797, 4.752, 7.537], [1.956, 10.279, 14.91], [0.651, 5.827, 9.817], [2.145, 7.383, 7.966], [10.11, 0.345, 8.659], [5.873, 6.089, 9.424], [7.299, 1.152, 17.117], [3.399, 3.413, 9.859], [0.971, 0.713, 7.896], [4.201, 2.12, 5.901], [4.209, 0.537, 5.538], [8.827, 8.846, 5.992], [2.682, 9.451, 12.491], [8.672, 10.446, 9.204], [0.707, 1.694, 6.613], [6.186, 9.282, 5.971], [2.077, 8.446, 6.734], [9.853, 7.606, 6.302], [4.667, 9.713, 6.359], [3.786, 3.304, 13.689], [5.245, 8.316, 12.634], [7.422, 2.533, 12.056], [6.503, 4.787, 8.704], [0.854, 7.152, 8.931], [8.67, 2.312, 11.038], [7.365, 2.613, 7.606], [4.601, 5.677, 10.333], [4.688, 10.034, 7.948], [4.009, 9.059, 10.335], [8.829, 7.692, 11.799], [0.765, 8.432, 9.93], [2.516, 2.36, 13.375], [10.065, 7.369, 7.928], [2.804, 2.816, 5.328], [7.881, 3.848, 8.523], [6.508, 9.112, 10.14], [6.225, 8.33, 13.957], [1.689, 9.894, 7.338], [1.978, 3.761, 7.604], [10.083, 5.043, 12.25], [7.146, 6.632, 10.299], [3.549, 8.567, 6.058], [7.71, 10.076, 7.995], [4.188, 9.392, 11.954], [0.798, 5.718, 11.462], [2.926, 2.761, 8.473], [8.186, 3.61, 5.309], [1.425, 3.113, 6.219], [5.357, 7.419, 8.576], [2.752, 10.393, 16.279], [7.319, 7.146, 13.908], [7.695, 8.095, 10.636], [10.128, 2.059, 11.569], [7.714, 1.553, 14.59], [-0.184, 8.454, 11.285], [9.304, 6.249, 5.565], [7.235, 2.443, 5.983], [7.643, 9.903, 6.384], [7.726, 0.898, 5.693], [8.606, 3.494, 9.881], [2.275, 5.092, 11.62], [0.268, 4.088, 5.649], [0.856, 7.983, 5.75], [7.827, 4.994, 23.201], [8.542, 8.455, 19.444], [1.283, 3.241, 22.825], [8.99, 6.524, 17.557], [7.824, 1.495, 23.197], [-0.189, 10.243, 21.44], [9.198, 8.492, 21.726], [1.046, 6.822, 17.29], [6.409, 3.538, 17.27], [-0.191, 3.244, 21.438], [5.314, 8.513, 17.189], [6.407, 1.723, 19.453], [9.97, 9.143, 15.628], [2.534, 10.249, 21.242], [1.183, 1.422, 19.574], [1.283, 10.242, 22.827], [1.284, 6.741, 22.821], [6.534, 6.742, 22.829], [3.711, 1.382, 19.42], [-0.153, 1.56, 18.03], [3.949, 8.494, 21.724], [5.0, 5.008, 18.039], [2.578, 8.494, 23.193], [7.582, 10.406, 18.929], [7.727, 6.568, 19.161], [6.448, 4.906, 19.474], [6.53, 3.242, 22.826], [4.066, 0.834, 16.283], [7.632, 3.279, 19.186], [8.004, 2.972, 15.921], [0.134, 1.493, 23.253], [0.086, 6.934, 14.515], [2.578, 4.992, 23.192], [9.197, 1.492, 21.726], [2.406, 10.139, 19.152], [5.386, 8.496, 23.254], [5.059, 3.241, 21.436], [8.409, 4.553, 14.87], [8.93, 1.564, 19.569], [3.898, 3.3, 17.763], [8.341, 10.387, 15.713], [2.536, 6.744, 21.238], [5.599, 10.086, 18.422], [5.062, 6.744, 21.439], [3.945, 1.492, 21.726], [0.136, 4.995, 23.251], [7.0, 9.8, 14.044], [7.785, 10.243, 21.242], [6.532, 10.242, 22.826], [9.195, 4.993, 21.726], [7.828, 8.492, 23.199], [2.404, 3.136, 19.151], [0.136, 8.49, 23.252], [2.375, 6.852, 18.988], [-0.043, 4.979, 17.701], [9.739, 1.637, 15.967], [1.297, 5.074, 19.196], [1.111, 3.119, 17.623], [1.026, 8.611, 19.018], [7.784, 6.742, 21.243], [-0.188, 6.742, 21.432], [5.385, 4.992, 23.25], [7.387, 9.054, 16.972], [9.062, 3.376, 17.671], [3.948, 4.992, 21.722], [5.383, 1.492, 23.252], [2.53, 3.238, 21.239], [2.576, 1.494, 23.202], [3.757, 5.1, 19.606], [7.781, 3.246, 21.242], [3.618, 8.425, 19.608], [5.064, 10.244, 21.433], [1.203, 8.679, 13.883], [3.233, 4.42, 14.767], [3.546, 6.286, 17.263], [2.646, 7.479, 14.446], [9.034, 6.056, 13.723], [4.912, 0.342, 12.114], [6.294, 1.352, 13.162], [1.534, 1.015, 11.823], [9.397, 10.274, 17.846], [9.014, 4.992, 19.608], [6.05, 6.869, 18.026], [4.404, 3.917, 12.285], [5.194, 1.637, 17.785], [0.604, 4.715, 15.813], [9.994, 8.324, 17.513], [5.119, 2.535, 14.245], [0.798, 7.271, 12.032], [3.24, 9.12, 17.189], [1.218, 2.634, 15.203], [1.627, 0.471, 17.34], [2.18, 5.998, 15.568], [5.294, 8.239, 15.276]]}, "run_times": ["melt and quench of 2 cells with the learned potential PET-MAD, 64 runs (166 atoms): 1,982 to 6,646 s each on 4 vCPUs (AMD EPYC, Intel Xeon).", "r²SCAN relaxation, 126 runs (166 atoms): 110 to 870 s each on 16 vCPUs (AMD EPYC, Intel Xeon).", "HSE06 single point, 4 runs (166 atoms): 451 to 991 s each on 16 vCPUs (AMD EPYC, Intel Xeon)."]}